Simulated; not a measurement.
{"formula": "Y6RhTe5", "space_group": "C2/m", "property": "magnetic moments under pressure", "method": {"name": "r²SCAN+rVV10, from cells of slightly less and more volume with the shape and atoms relaxed, at 0 K", "program": "dft", "known_error": "In our tests of r²SCAN on three strongly magnetic metals, the net moment's fall with pressure was within 12% of the measured one in two of them, but three times too small in YFe₂, and in 29 crystals whose d ln m/d ln V was 1 or more, another meta-GGA found no magnetic order in half, and typically differed by a factor of two in the rest."}, "notes": ["The values leave out spin–orbit coupling."], "caution": "Some of these results are doubtful; see the notes after them.", "values": {"log_moment_slope_with_log_volume": null, "hydrostatic_bulk_modulus_GPa": 53.3}, "structure": {"cell": {"a": 7.548, "b": 13.016, "c": 7.493, "beta": 109.51}, "sites": [["Y", "4i", 0.2176, 0, 0.7668], ["Y", "8j", 0.2198, 0.1479, 0.2215], ["Rh", "2a", 0, 0, 0], ["Te", "2d", 0, 0.5, 0.5], ["Te", "4g", 0, 0.336, 0], ["Te", "4h", 0, 0.1805, 0.5]], "relaxed_in": "r²SCAN+rVV10", "starting_structure": "a guess, made by putting other elements into another crystal's structure, and relaxing or resizing it with learned potentials"}, "ground_state": {"method": "r²SCAN+rVV10", "program": "dft", "energy_above_hull_meV_per_atom": 0, "magnetic_order": "ferromagnetic", "kind_of_order_is_decided_in_this_method": false}, "notes_on_the_results": {"notes": ["With 2% less and more volume (steps of 0.02 in ln V), and the shape and atoms relaxed, in the same magnetic order, the pressure changes by +1.11 and −1.02 GPa, which is a bulk modulus of 53.3 GPa. Each 1% of volume changes a by 0.33%, b by 0.35% and c by 0.34%, and the angles too.", "The integral of the spin density's size, which is 0.10 μB per atom, changes by −2.63% when squeezed and by +0.73% when stretched. Those make no single slope, as where the spin state changes. The squeezed side alone gives a d ln m/d ln V of 1.31 and the stretched side 0.37, and neither counts as a result.", "The remaining notes are on the crystal's structure and ground state.", "The magnetic order is undecided, since the lowest states are too close to rank with confidence. DFT often gives a metal weak moments that the real one lacks, so this one's may not be real."]}, "run_times": {"this_property": ["r²SCAN+rVV10 relaxation in a fixed cell, 7 runs (12 atoms, 294 k-points, spin-polarised): from 77 s to 5.3 min (both of those: 5 steps) on 16 vCPUs, summing to 20 min."]}}